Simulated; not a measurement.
{"formula": "La4In2O", "space_group": "I4/mmm", "property": "plasma frequency and Fermi velocity", "method": {"name": "r²SCAN", "program": "The DFT code and BoltzTraP2 26.3.1", "known_error": "In our tests on 28 metals, its plasma frequencies missed the measured ones by 13% in the median and were mostly too high, most of all in the magnets Fe and FeSn, at 1.7 and 2.6 times the measured."}, "notes": ["BoltzTraP2 interpolated the bands from 1624 irreducible k-points. The sums over the Fermi surface are at 300 K, without spin–orbit coupling. The plasma frequency is Drude's, unscreened. All electrons are taken to have one mean free path λ, which isn't calculated. Correlations that make electrons heavier are left out."], "values": {"plasma_frequency_eV": 1.6, "rms_fermi_velocity_1e5_m_per_s": 2.87, "resistivity_times_mean_free_path_1e-16_ohm_m2": 59.5, "lowest_plasma_frequency_eV": 1.51, "highest_plasma_frequency_eV": 1.76, "resistivity_times_mean_free_path_along_best_axis_1e-16_ohm_m2": 50.1, "resistivity_times_mean_free_path_along_worst_axis_1e-16_ohm_m2": 65.5}, "structure": {"cell": {"a": 4.925, "c": 17.488}, "sites": [["La", "4c", 0, 0.5, 0], ["La", "4e", 0, 0, 0.1757], ["In", "4e", 0, 0, 0.3627], ["O", "2a", 0, 0, 0]], "relaxed_in": "r²SCAN", "starting_structure": "a calculated one from the Alexandria database"}, "ground_state": {"method": "r²SCAN", "program": "dft", "energy_above_hull_meV_per_atom": 82, "magnetic_order": "none"}, "notes_on_the_results": {"notes": ["The plasma frequency is 1.51 eV in the ab plane and 1.76 along c, with a root mean square of 1.60. On their own k-mesh, these sums have 0.36 states per eV and atom at the Fermi level.", "The resistivity times λ is 65.5 × 10⁻¹⁶ Ω m² in the ab plane and 50.1 along c, with a harmonic mean of 59.5."]}, "run_times": {"this_property": ["r²SCAN single point with band energies, 2 runs (7 atoms, 243 k-points): 14 s (bands at 46 k-points) and 23 s (bands at 108 k-points) on 4 vCPUs (AMD EPYC).", "r²SCAN single point with band energies, 7 runs (7 atoms, 243 k-points): from 11 s (bands at 244 k-points) to 43 s (bands at 1,624 k-points) on 16 vCPUs (AMD EPYC), summing to 2.5 min.", "BoltzTraP2, band interpolation and Boltzmann transport, 5 runs (7 atoms, 6 bands): from 3 s (46 irreducible k-points) to 17 s (1,624 irreducible k-points) on 4 vCPUs (Intel Xeon), summing to 30 s.", "Together these used 44 vCPU-minutes."]}}